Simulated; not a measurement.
{"formula": "HfAuIn", "space_group": "F-43m", "property": "refractive index and optical absorption", "method": {"name": "r²SCAN by independent particles, moved to HSE06's gap, without excitons, local fields, phonons or spin–orbit coupling", "program": "dft", "known_error": "In our tests on 54 crystals with direct gaps over 1.2 eV, it missed the refractive index measured below the gap by 3% on average, while Abbe numbers were about a quarter too high, and absorption near the edge was often only half the measured."}, "notes": ["The remaining notes are on the crystal's structure and ground state.", "In an intermetallic compound, boride, carbide or silicide of a transition metal, the gap in r²SCAN can be too wide as well as too narrow."], "caution": "Some of these results are doubtful; see the notes after them.", "structure": {"cell": {"a": 6.43}, "sites": [["Hf", "4a", 0, 0, 0], ["Au", "4c", 0.25, 0.25, 0.25], ["In", "4b", 0.5, 0.5, 0.5]], "relaxed_in": "r²SCAN", "starting_structure": "a calculated one from the Alexandria database"}, "values": {"refractive_index_at_long_wavelengths": 4.28, "electronic_permittivity": 18.3, "refractive_index_at_589_nm": 5.05, "abbe_number": null, "onset_of_direct_absorption_at_1_per_μm_eV": 1.18, "onset_above_band_gap_eV": 0.59, "onset_of_direct_absorption_at_10_per_μm_eV": 1.43, "direct_absorption_at_589_nm_per_μm": 50, "efficiency_of_an_ideal_solar_cell_0.5_μm_thick_by_direct_absorption_percent": 11.6}, "ground_state": {"method": "r²SCAN", "program": "dft", "energy_above_hull_meV_per_atom": 0, "magnetic_order": "none"}, "notes_on_the_results": {"notes": ["Every transition is moved up by 0.14 eV, which makes the least direct gap 1.18 eV, as in HSE06. The band gap in HSE06 is 0.59 eV, and without phonons nothing is absorbed between the two.", "The transition across r²SCAN's least direct gap, at X, is allowed: its Kane energy 2|p|²/m is 2.31 eV, as a mean over polarisations. That is summed over the 2 transitions within about 0.03 eV of the lowest.", "Up to 8 eV, the mean ε₂, smoothed, has peaks of 24 at 2.8 eV, 26 at 3.2 eV and 11 at 5.2 eV.", "Light of 589 nm lies above the direct gap, so the index there is the real part of a complex one, which we haven't tested and which can change fast with the wavelength. The index doesn't rise from 656 nm to 486, where it is 5.33 and 4.55, so it has no Abbe number.", "Sunlight (AM1.5G) offers 62.8 mA/cm² above the band gap of 0.59 eV, of which a film 500 nm thick on a mirror, with no reflection at its front, absorbs 40.6 by direct transitions. With only the radiative loss of a perfect absorber with that gap, a film's efficiency would be 11.6%. With so indirect a gap a real film also absorbs with a phonon's help, as silicon does, and could be far more efficient.", "Spin–orbit coupling, which is left out, widens the least direct gap by 0.11 eV, and may move the onsets by as much.", "The onsets share the error of HSE06's gap. In our tests on 27 semiconductors to which it gave under 1 eV, HSE06 missed the measured gap by 0.2 eV on average."]}, "run_times": {"this_property": ["HSE06 single point with band energies (3 atoms, 6×6×6 k-mesh, bands at 1 k-point): 16 s on 16 vCPUs (AMD EPYC).", "r²SCAN single point with independent-particle optics, 2 runs (3 atoms, 8×8×8 k-mesh): 7 s (1 k-point for the optics, 11 empty bands) and 23 s (19 empty bands) on 4 vCPUs (AMD EPYC).", "Together these used 6.3 vCPU-minutes."]}}